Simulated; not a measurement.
{"series": "Core levels of the products of the adsorption of BCl3 on α-cristobalite SiO₂(101)", "what_changes": "how the surface is ended", "about": "These values are gathered from the members' own records, and the series may have further members that aren't given here. A pair of members is compared in the methods that have both. The methods disagree on it if two put it in opposite orders, each by more than any stated margin, and it's otherwise too close to tell if one is within that margin. Signs are counted likewise. A percentage is null where the mean size is within the margin. Agreement between methods doesn't show that they're right.", "quantities": [{"quantity": "B 1s binding energy from the clean face's vacuum level, in eV", "methods_and_checks": ["Plane-wave PAW DFT in VASP 6.6.1, as the difference of total energies with and without a core hole, corrected on a surface for the hole's periodic images. Each functional takes the same structure, which r²SCAN+rVV10 in our DFT code relaxed, mostly from a learned potential's proposal. Each element's binding energies are tied to one measured line, so the functionals' agreement on their size shows little, and it's their changes between members that test them. The runs have a frozen core, and on our test molecules r²SCAN's 2p shifts of Al, Si, P and S were on average 6 to 7% larger than all-electron PySCF's, by up to 0.6 eV, and some metals' were off by as large a share or more. A small shift whose initial- and final-state parts nearly cancel can be off by a larger one. A member with unlike atoms of an element gives the sort that its note names. Unless the quantity names an element, that atom can be of another element from one member to the next, as the one that binds comes first. Outside metals each face has its own zero, its vacuum level, so a change of binding energy between faces includes that of their potentials, and spectra wouldn't show it as it stands. Members can differ in their site and coverage, and their own records have the known errors."], "members": [{"member": "α-cristobalite SiO₂(101) with 4.9 OCH₃ per nm²", "note": "1s of B in BCl2, bonded to 2 Cl, and to O of the surface; its sort is unchecked against measurements", "r²SCAN": 198.14, "HSE06": 198.13, "PBEsol": 198.06}, {"member": "α-cristobalite SiO₂(101) with 2.4 OSiMe₃ and 2.4 OH per nm²", "note": "1s of B in BCl2, bonded to 2 Cl, and to C of the surface; its own record has a doubt; its sort is unchecked against measurements. Its energy was slow to settle, probably as electrons drifted into a level that the hole pulls down, so every functional's value may include some or all of that transfer.", "r²SCAN": 197.33, "HSE06": 197.33, "PBEsol": 197.36}], "agreement": {"margin": 0.1, "all methods": {"on_each_member's_sign": {"agree": 2, "disagree": 0}, "on_each_pair's_order": {"agree": 1, "disagree": 0}}, "HSE06 against r²SCAN": {"on_each_member's_sign": {"agree": 2, "disagree": 0}, "on_each_pair's_order": {"agree": 1, "disagree": 0}, "mean_difference": -0.005, "mean_absolute_difference_as_percent_of_the_mean_size": 0.0, "mean_absolute_difference_in_changes_between_members_as_percent_of_their_mean_size": 1.2}, "PBEsol against r²SCAN": {"on_each_member's_sign": {"agree": 2, "disagree": 0}, "on_each_pair's_order": {"agree": 1, "disagree": 0}, "mean_difference": -0.025, "mean_absolute_difference_as_percent_of_the_mean_size": 0.0, "mean_absolute_difference_in_changes_between_members_as_percent_of_their_mean_size": 13.6}}}, {"quantity": "shift from free BCl3's B bonded to 3 Cl, in eV", "methods_and_checks": ["Plane-wave PAW DFT in VASP 6.6.1, as the difference of total energies with and without a core hole, corrected on a surface for the hole's periodic images. Each functional takes the same structure, which r²SCAN+rVV10 in our DFT code relaxed, mostly from a learned potential's proposal. Each element's binding energies are tied to one measured line, so the functionals' agreement on their size shows little, and it's their changes between members that test them. The runs have a frozen core, and on our test molecules r²SCAN's 2p shifts of Al, Si, P and S were on average 6 to 7% larger than all-electron PySCF's, by up to 0.6 eV, and some metals' were off by as large a share or more. A small shift whose initial- and final-state parts nearly cancel can be off by a larger one. A member with unlike atoms of an element gives the sort that its note names. Unless the quantity names an element, that atom can be of another element from one member to the next, as the one that binds comes first. Outside metals each face has its own zero, its vacuum level, so a change of binding energy between faces includes that of their potentials, and spectra wouldn't show it as it stands. Members can differ in their site and coverage, and their own records have the known errors."], "members": [{"member": "α-cristobalite SiO₂(101) with 4.9 OCH₃ per nm²", "note": "1s of B in BCl2, bonded to 2 Cl, and to O of the surface; counted from free BCl3's B bonded to 3 Cl; its sort is unchecked against measurements", "r²SCAN": -1.84, "HSE06": -1.85, "PBEsol": -1.92}, {"member": "α-cristobalite SiO₂(101) with 2.4 OSiMe₃ and 2.4 OH per nm²", "note": "1s of B in BCl2, bonded to 2 Cl, and to C of the surface; counted from free BCl3's B bonded to 3 Cl; its own record has a doubt; its sort is unchecked against measurements. Its energy was slow to settle, probably as electrons drifted into a level that the hole pulls down, so every functional's value may include some or all of that transfer.", "r²SCAN": -2.65, "HSE06": -2.65, "PBEsol": -2.62}], "agreement": {"margin": 0.1, "all methods": {"on_each_member's_sign": {"agree": 2, "disagree": 0}, "on_each_pair's_order": {"agree": 1, "disagree": 0}}, "HSE06 against r²SCAN": {"on_each_member's_sign": {"agree": 2, "disagree": 0}, "on_each_pair's_order": {"agree": 1, "disagree": 0}, "mean_difference": -0.005, "mean_absolute_difference_as_percent_of_the_mean_size": 0.2, "mean_absolute_difference_in_changes_between_members_as_percent_of_their_mean_size": 1.2}, "PBEsol against r²SCAN": {"on_each_member's_sign": {"agree": 2, "disagree": 0}, "on_each_pair's_order": {"agree": 1, "disagree": 0}, "mean_difference": -0.025, "mean_absolute_difference_as_percent_of_the_mean_size": 2.4, "mean_absolute_difference_in_changes_between_members_as_percent_of_their_mean_size": 13.6}}}, {"quantity": "Cl 2p3/2 binding energy from the clean face's vacuum level, in eV", "methods_and_checks": ["Plane-wave PAW DFT in VASP 6.6.1, as the difference of total energies with and without a core hole, corrected on a surface for the hole's periodic images. Each functional takes the same structure, which r²SCAN+rVV10 in our DFT code relaxed, mostly from a learned potential's proposal. Each element's binding energies are tied to one measured line, so the functionals' agreement on their size shows little, and it's their changes between members that test them. The runs have a frozen core, and on our test molecules r²SCAN's 2p shifts of Al, Si, P and S were on average 6 to 7% larger than all-electron PySCF's, by up to 0.6 eV, and some metals' were off by as large a share or more. A small shift whose initial- and final-state parts nearly cancel can be off by a larger one. A member with unlike atoms of an element gives the sort that its note names. Unless the quantity names an element, that atom can be of another element from one member to the next, as the one that binds comes first. Outside metals each face has its own zero, its vacuum level, so a change of binding energy between faces includes that of their potentials, and spectra wouldn't show it as it stands. Members can differ in their site and coverage, and their own records have the known errors."], "members": [{"member": "α-cristobalite SiO₂(101) with 4.9 OCH₃ per nm²", "note": "2p3/2 of Cl, bonded to C of the surface; its sort is unchecked against measurements", "r²SCAN": 204.69, "HSE06": 204.66, "PBEsol": 204.7}, {"member": "α-cristobalite SiO₂(101) with 2.4 OSiMe₃ and 2.4 OH per nm²", "note": "2p3/2 of Cl, bonded to Si of the surface; its sort is unchecked against measurements", "r²SCAN": 204.44, "HSE06": 204.41, "PBEsol": 204.39}], "agreement": {"margin": 0.1, "all methods": {"on_each_member's_sign": {"agree": 2, "disagree": 0}, "on_each_pair's_order": {"agree": 1, "disagree": 0}}, "HSE06 against r²SCAN": {"on_each_member's_sign": {"agree": 2, "disagree": 0}, "on_each_pair's_order": {"agree": 1, "disagree": 0}, "mean_difference": -0.03, "mean_absolute_difference_as_percent_of_the_mean_size": 0.0, "mean_absolute_difference_in_changes_between_members_as_percent_of_their_mean_size": 0.0}, "PBEsol against r²SCAN": {"on_each_member's_sign": {"agree": 2, "disagree": 0}, "on_each_pair's_order": {"agree": 1, "disagree": 0}, "mean_difference": -0.02, "mean_absolute_difference_as_percent_of_the_mean_size": 0.0, "mean_absolute_difference_in_changes_between_members_as_percent_of_their_mean_size": 24.0}}}, {"quantity": "shift from free BCl3's Cl bonded to B, in eV", "methods_and_checks": ["Plane-wave PAW DFT in VASP 6.6.1, as the difference of total energies with and without a core hole, corrected on a surface for the hole's periodic images. Each functional takes the same structure, which r²SCAN+rVV10 in our DFT code relaxed, mostly from a learned potential's proposal. Each element's binding energies are tied to one measured line, so the functionals' agreement on their size shows little, and it's their changes between members that test them. The runs have a frozen core, and on our test molecules r²SCAN's 2p shifts of Al, Si, P and S were on average 6 to 7% larger than all-electron PySCF's, by up to 0.6 eV, and some metals' were off by as large a share or more. A small shift whose initial- and final-state parts nearly cancel can be off by a larger one. A member with unlike atoms of an element gives the sort that its note names. Unless the quantity names an element, that atom can be of another element from one member to the next, as the one that binds comes first. Outside metals each face has its own zero, its vacuum level, so a change of binding energy between faces includes that of their potentials, and spectra wouldn't show it as it stands. Members can differ in their site and coverage, and their own records have the known errors."], "members": [{"member": "α-cristobalite SiO₂(101) with 4.9 OCH₃ per nm²", "note": "2p3/2 of Cl, bonded to C of the surface; counted from free BCl3's Cl bonded to B; its sort is unchecked against measurements", "r²SCAN": -2.19, "HSE06": -2.23, "PBEsol": -2.17}, {"member": "α-cristobalite SiO₂(101) with 2.4 OSiMe₃ and 2.4 OH per nm²", "note": "2p3/2 of Cl, bonded to Si of the surface; counted from free BCl3's Cl bonded to B; its sort is unchecked against measurements", "r²SCAN": -2.43, "HSE06": -2.48, "PBEsol": -2.48}], "agreement": {"margin": 0.1, "all methods": {"on_each_member's_sign": {"agree": 2, "disagree": 0}, "on_each_pair's_order": {"agree": 1, "disagree": 0}}, "HSE06 against r²SCAN": {"on_each_member's_sign": {"agree": 2, "disagree": 0}, "on_each_pair's_order": {"agree": 1, "disagree": 0}, "mean_difference": -0.045, "mean_absolute_difference_as_percent_of_the_mean_size": 1.9, "mean_absolute_difference_in_changes_between_members_as_percent_of_their_mean_size": 4.2}, "PBEsol against r²SCAN": {"on_each_member's_sign": {"agree": 2, "disagree": 0}, "on_each_pair's_order": {"agree": 1, "disagree": 0}, "mean_difference": -0.015, "mean_absolute_difference_as_percent_of_the_mean_size": 1.5, "mean_absolute_difference_in_changes_between_members_as_percent_of_their_mean_size": 29.2}}}, {"quantity": "shift from the substrate's own line, of a surface atom that the species has changed, in eV", "methods_and_checks": ["Plane-wave PAW DFT in VASP 6.6.1, as the difference of total energies with and without a core hole, corrected on a surface for the hole's periodic images. Each functional takes the same structure, which r²SCAN+rVV10 in our DFT code relaxed, mostly from a learned potential's proposal. Each element's binding energies are tied to one measured line, so the functionals' agreement on their size shows little, and it's their changes between members that test them. The runs have a frozen core, and on our test molecules r²SCAN's 2p shifts of Al, Si, P and S were on average 6 to 7% larger than all-electron PySCF's, by up to 0.6 eV, and some metals' were off by as large a share or more. A small shift whose initial- and final-state parts nearly cancel can be off by a larger one. A member with unlike atoms of an element gives the sort that its note names. Unless the quantity names an element, that atom can be of another element from one member to the next, as the one that binds comes first. Outside metals each face has its own zero, its vacuum level, so a change of binding energy between faces includes that of their potentials, and spectra wouldn't show it as it stands. Members can differ in their site and coverage, and their own records have the known errors."], "members": [{"member": "α-cristobalite SiO₂(101) with 4.9 OCH₃ per nm²", "note": "1s of surface O bonded to Si, and to B of the species; its sort is unchecked against measurements", "r²SCAN": 0.69, "HSE06": 0.69, "PBEsol": 0.66}, {"member": "α-cristobalite SiO₂(101) with 2.4 OSiMe₃ and 2.4 OH per nm²", "note": "2p3/2 of surface Si bonded to O and 2 C, and to Cl of the species; its sort is unchecked against measurements", "r²SCAN": -1.16, "HSE06": -1.16, "PBEsol": -1.03}], "agreement": {"margin": 0.1, "all methods": {"on_each_member's_sign": {"agree": 2, "disagree": 0}, "on_each_pair's_order": {"agree": 1, "disagree": 0}}, "HSE06 against r²SCAN": {"on_each_member's_sign": {"agree": 2, "disagree": 0}, "on_each_pair's_order": {"agree": 1, "disagree": 0}, "mean_difference": 0.0, "mean_absolute_difference_as_percent_of_the_mean_size": 0.0, "mean_absolute_difference_in_changes_between_members_as_percent_of_their_mean_size": 0.0}, "PBEsol against r²SCAN": {"on_each_member's_sign": {"agree": 2, "disagree": 0}, "on_each_pair's_order": {"agree": 1, "disagree": 0}, "mean_difference": 0.05, "mean_absolute_difference_as_percent_of_the_mean_size": 8.6, "mean_absolute_difference_in_changes_between_members_as_percent_of_their_mean_size": 8.6}}}]}